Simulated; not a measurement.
{"material": "Pnma Co₂Si(101) on P-4m2 AlInAs₂(100) [zincblende (110)]", "family": "metals on semiconductors and insulators", "design": {"substrate": "AlInAs2", "film": "Co2Si", "fit": 1}, "method": "One abrupt interface between two stoichiometric slabs in vacuum, at 0 K, with the film strained to the substrate. Indices are on the axes of each space group's standard setting. Each crystal was relaxed beforehand in r²SCAN+rVV10 in VASP. The learned potential PET-MAD ranked its faces and endings, and with D3 chose the arrangement, and but for magnetic metals and some other magnets set the film's thinning and inner displacements and each slab's far face, which DFT holds as they are. r²SCAN+rVV10 in our DFT code (PAW, 480 eV, dipole correction) relaxed up to 6 Å on each side of the interface, and the same atoms of each slab alone, for up to three pairs of endings. The values are those of the pair with the highest work of separation less the cost of its two cuts, which is the potential's less what the bare slabs gain in DFT. Band edges are those of the unstrained bulk crystals in HSE06, plus any spin–orbit shift from r²SCAN in VASP, lined up by the atoms' potentials in each slab's middle, and followed to the interface along any field there.", "check_against_measurements": {"summary": "The barriers were compared with published measurements on 249 pairs, whatever face was measured and with a pair's two barriers related by its measured gap, and were 0.45 eV off for electrons and 0.53 for holes (root mean square), with the largest misses on wide gaps. Their differences between two substrates under one metal beat predicting none, though for electrons only narrowly without the gaps of over 5 eV, but those between two metals on one substrate didn't: they were 0.44 eV off against 0.38, though 70% of those measured at 0.2 eV or more had the right sign. The works were compared with those of 62 pairs, mostly from liquid drops on ceramics or glass and then raised by 28% (the median by which the solid metals' calculated surface energies exceed their liquids' measured surface tensions), and were 0.76 J/m² too high on average, most of all on nitrides, SiC and diamond, and their differences were worse than predicting none (1.04 against 0.54 J/m²). The dipole is unchecked. Where two metals' barriers were calculated to differ by 0.65 eV or more, the measured difference was typically a third of that, so a ranking of metals is the calculation's, and may not hold in real contacts. The 25 electron barriers that were calculated at 0.6 eV or less, with 1.5 eV or more for holes, were 0.5 eV too low on average. About a fifth of the library was added after this comparison: most of its magnets, ordered alloys and semimetals, every crystal of over 24 atoms, and those with Pr, Nd or a noble gas. Eleven electron barriers with those metals, seven of them Cr's, were then 0.77 eV off, or 0.43 without Cr on BN, which was 2.2 eV too low. Three more were stopped unfinished.", "properties": {"electron barrier": {"bar": "missed, with an error in a change of substrate of 0.63 eV, against a bar of 0.40 and 1.31 for predicting no change", "least_change_taken_as_resolved": "0.65 eV"}, "hole barrier": {"bar": "missed, with an error in a change of substrate of 0.80 eV, against a bar of 0.40 and 1.71 for predicting no change", "least_change_taken_as_resolved": "0.8 eV"}}, "failed": {"a barrier's change between two metals on one substrate": "an error of 0.44 eV, against a bar of 0.40 and 0.38 for predicting no change", "work of separation": "an error in a change of 1.04 J/m², against a bar of 0.45 and 0.54 for predicting no change"}}, "known_limit": "Against measurements of liquid metals on crystals with a gap, this method's works of separation did worse than predicting no change. They are those of ideal, clean faces, and can be many times the measured ones, above all on diamond, SiC and nitrides.", "warnings": ["Under this face, AlInAs₂'s ordered cell has planes with unlike shares of In and Al, where a random alloy's are alike. So its bare levels and the values belong to this ordering and ending, and needn't be the alloy's.", "Co₂Si is taken to have no magnetic order, and so has no spin here, whether or not r²SCAN would give it a moment.", "AlInAs₂ is a small ordered cell, which stands for a crystal whose mixed atoms are usually disordered. Its gap and band edges may differ from a random one's by a few tenths of an eV.", "Nothing tests how far the two crystals would react in time, or whether this interface could be grown. Other faces, endings or oxygen contents can give very different values."], "caution": "Some of these results are doubtful; see the notes after them.", "substrate": {"formula": "AlInAs2", "space_group": "P-4m2", "lattice_lengths_A": [4.14, 4.14, 5.898], "face": "(100)", "cells_in_the_ending": 1, "outer_planes_before_relaxing": "AlAs, InAs at 2.1 Å", "on_the_relaxed_bare_face": "each element's outermost atom lies at a depth of 0.0 Å for As, 0.8 Å for Al and 2.2 Å for In", "hse06_gap_eV": 1.4, "r2scan_rvv10_gap_without_spin_orbit_coupling_eV": 1.22, "spin_orbit_coupling_included": true, "bare_ionisation_energy_eV": 5.44, "bare_electron_affinity_eV": 4.04}, "film": {"formula": "Co2Si", "space_group": "Pnma", "lattice_lengths_A": [4.798, 3.659, 6.982], "face": "(101)", "cells_in_the_ending": 1, "outer_planes_before_relaxing": "Co, Co₂Si at 0.5 Å, Co at 0.9 Å, Si at 1.2 Å", "on_the_relaxed_bare_face": "each element's outermost atom lies at a depth of 0.0 Å for Co and 0.1 Å for Si", "note": "The lattice lengths are the unstrained crystal's, and the bare levels the strained film's.", "bare_work_function_eV": 4.96}, "fit": "4 cells of Co₂Si(101) on 5 of AlInAs₂(100), with [010] along [011], in 122.1 Å² and 264 atoms; the film is strained by +2.6% and −4.0% in the plane and +0.8% along its normal", "values": {"electron_barrier_eV": 0.52, "hole_barrier_eV": 0.88, "work_of_separation_J_per_m2": 2.53, "shortest_distance_across_A": 2.22, "interface_dipole_eV": 0.39}, "standard_errors": {}, "definitions": {"electron_barrier_eV": "The substrate's conduction edge less the Fermi level.", "hole_barrier_eV": "The Fermi level less the substrate's valence edge.", "work_of_separation_J_per_m2": "The energy to part the interface into two relaxed slabs, with the film still strained.", "shortest_distance_across_A": "The shortest distance between an atom of the substrate and one of the film.", "interface_dipole_eV": "How far joining raises the film's levels against the substrate's, from where a common vacuum level puts them."}, "search": ["the learned potential PET-MAD, with D3's dispersion, relaxed 96 placings of 6 pairs of endings, and has a work of separation of 2.61 J/m² for this one", "AlInAs₂ ends, before relaxing and in one cell of its face, in AlAs, InAs at 2.1 Å", "Co₂Si ends, before relaxing and in one cell of its face, in Co, Co₂Si at 0.5 Å, Co at 0.9 Å, Si at 1.2 Å", "AlInAs₂'s indices are on its ordered cell's axes, and its (100) is the (110) face of its parent zincblende"], "other_endings": ["in the same DFT with Co₂Si ending in Si, Co at 0.3 Å, Co₂Si at 0.7 Å, Co at 1.2 Å, which ranks 0.15 J/m² behind: electron barrier 0.59 eV, hole barrier 0.81 eV, dipole +0.30 eV and work of separation 2.27 J/m², with a bare work function of 4.93 eV for Co₂Si and Co–As nearest across (its joined cell's furthest atom, of Al, moved 1.79 Å; less sure, for a rearranged joined cell and the start of a reaction or of mixing)", "in the same DFT with AlInAs₂ ending in InAs, AlAs at 2.1 Å, which ranks 0.26 J/m² behind: electron barrier 0.46 eV, hole barrier 0.94 eV, dipole +0.56 eV and work of separation 2.27 J/m², with a bare ionisation energy of 5.33 eV for AlInAs₂ and Co–As nearest across (its joined cell's furthest atom, of In, moved 1.26 Å; less sure, for a rearranged joined cell and the start of a reaction or of mixing)"], "bonding": "shortest distance across 2.22 Å (Co–As, the film's atom first); contacts within 1.17 times their covalent radii and 0.7 Å of both atoms' shortest: Co–As 11.5 per nm² at 2.22–2.53 Å, Co–Al 11.5 per nm² at 2.30–2.61 Å, Si–As 1.6 per nm² at 2.49–2.58 Å, Si–Al 1.6 per nm² at 2.50–2.61 Å", "structure": {"cell_A": [[4.14, 5.898, 0.0], [-12.419, 11.796, 0.0], [0.0, 0.0, 50.4]], "symbols": "In As Al As In As Al As In As Al As In As Al As In As Al As In As Al As In As Al As In As Al As In As Al As In As Al As In As Al As In As Al As In As Al As In As Al As In As Al As In As Al As In As Al As In As Al As In As Al As In As Al As In As Al As In As Al As In As Al As In As Al As In As Al As In As Al As In As Al As In As Al As In As Al As In As Al As Co Si Co Co Co Si Si Co Co Co Si Co Co Si Co Co Co Si Si Co Co Co Si Co Co Si Co Co Co Si Si Co Co Co Si Co Co Si Co Co Co Si Si Co Co Co Si Co Co Si Co Co Co Si Si Co Co Co Si Co Co Si Co Co Co Si Si Co Co Co Si Co Co Si Co Co Co Si Si Co Co Co Si Co Co Si Co Co Co Si Si Co Co Co Si Co Co Si Co Co Co Si Si Co Co Co Si Co Co Si Co Co Co Si Si Co Co Co Si Co Co Si Co Co Co Si Si Co Co Co Si Co Co Si Co Co Co Si Si Co Co Co Si Co", "substrate_atoms": 120, "positions_from_the_learned_potential_A": [[-8.28, 11.36, 8.24], [-10.35, 9.97, 7.59], [-6.21, 14.74, 9.77], [-8.28, 13.4, 9.83], [-8.28, 11.78, 11.93], [-10.35, 10.16, 11.89], [-6.21, 14.75, 13.97], [-8.28, 13.4, 13.97], [-8.28, 11.8, 16.04], [-10.35, 10.2, 16.04], [-6.21, 14.75, 18.11], [-8.28, 13.4, 18.11], [-8.28, 11.8, 20.18], [-10.35, 10.2, 20.18], [-6.21, 14.75, 22.25], [-8.28, 13.4, 22.25], [-8.28, 11.8, 24.32], [-10.35, 10.2, 24.32], [-6.21, 14.68, 26.3], [-8.3, 13.45, 26.31], [-8.26, 11.63, 28.11], [-10.43, 10.22, 28.25], [-6.06, 15.43, 30.55], [-8.4, 12.57, 30.55], [-4.14, 5.46, 8.24], [-2.07, 9.97, 7.59], [-2.07, 8.85, 9.77], [-4.14, 7.5, 9.83], [-4.14, 5.88, 11.93], [-2.07, 10.16, 11.89], [-2.07, 8.85, 13.97], [-4.14, 7.5, 13.97], [-4.14, 5.9, 16.04], [-2.07, 10.2, 16.04], [-2.07, 8.85, 18.11], [-4.14, 7.5, 18.11], [-4.14, 5.9, 20.18], [-2.07, 10.2, 20.18], [-2.07, 8.85, 22.25], [-4.14, 7.5, 22.25], [-4.14, 5.9, 24.32], [-2.07, 10.2, 24.32], [-1.99, 8.92, 26.43], [-4.1, 7.63, 26.33], [-4.03, 6.13, 28.4], [-1.99, 10.38, 28.46], [-1.34, 10.04, 30.79], [-3.37, 7.18, 30.82], [-4.14, 11.36, 8.24], [-6.21, 9.97, 7.59], [-6.21, 8.85, 9.77], [-4.14, 13.4, 9.83], [-4.14, 11.78, 11.93], [-6.21, 10.16, 11.89], [-6.21, 8.85, 13.97], [-4.14, 13.4, 13.97], [-4.14, 11.8, 16.04], [-6.21, 10.2, 16.04], [-6.21, 8.85, 18.11], [-4.14, 13.4, 18.11], [-4.14, 11.8, 20.18], [-6.21, 10.2, 20.18], [-6.21, 8.85, 22.25], [-4.14, 13.4, 22.25], [-4.14, 11.8, 24.32], [-6.21, 10.2, 24.32], [-6.28, 8.78, 26.36], [-4.19, 13.3, 26.46], [-4.29, 11.63, 28.53], [-6.3, 9.93, 28.51], [-7.42, 9.32, 30.68], [-4.84, 13.14, 30.58], [-8.28, 17.25, 8.24], [2.07, 4.08, 7.59], [-10.35, 14.74, 9.77], [0.0, 1.6, 9.83], [-8.28, 17.68, 11.93], [2.07, 4.27, 11.89], [2.07, 2.95, 13.97], [-0.0, 1.6, 13.97], [0.0, 0.0, 16.04], [2.07, 4.3, 16.04], [2.07, 2.95, 18.11], [-0.0, 1.6, 18.11], [0.0, 0.0, 20.18], [2.07, 4.3, 20.18], [2.07, 2.95, 22.25], [-0.0, 1.6, 22.25], [0.0, 0.0, 24.32], [2.07, 4.3, 24.32], [2.02, 2.94, 26.38], [-0.03, 1.58, 26.43], [4.05, 5.88, 28.51], [2.13, 4.11, 28.53], [-10.27, 14.5, 30.6], [-0.27, 1.78, 30.5], [-0.0, 5.46, 8.24], [-2.07, 4.08, 7.59], [-2.07, 2.95, 9.77], [0.0, 7.5, 9.83], [0.0, 5.88, 11.93], [-2.07, 4.27, 11.89], [-2.07, 2.95, 13.97], [-0.0, 7.5, 13.97], [0.0, 5.9, 16.04], [-2.07, 4.3, 16.04], [-2.07, 2.95, 18.11], [-0.0, 7.5, 18.11], [0.0, 5.9, 20.18], [-2.07, 4.3, 20.18], [-2.07, 2.95, 22.25], [-0.0, 7.5, 22.25], [0.0, 5.9, 24.32], [-2.07, 4.3, 24.32], [-2.05, 2.96, 26.38], [0.04, 7.51, 26.47], [0.14, 5.84, 28.5], [-2.04, 4.41, 28.36], [-2.02, 3.94, 30.75], [0.34, 6.89, 31.0], [-5.97, 10.96, 42.81], [-8.24, 14.49, 42.57], [-10.36, 13.73, 42.46], [-3.74, 11.67, 42.41], [-8.17, 12.3, 42.21], [-5.79, 12.97, 41.98], [-4.72, 10.18, 41.05], [-9.46, 15.26, 40.73], [-6.69, 11.42, 40.47], [-7.25, 13.83, 40.43], [-9.4, 13.08, 40.27], [-4.25, 12.02, 39.89], [1.35, 2.3, 39.03], [-5.93, 13.04, 38.72], [-8.07, 12.28, 38.57], [-8.61, 14.68, 38.52], [-5.86, 10.87, 38.22], [1.86, 4.1, 37.87], [-9.64, 13.21, 37.14], [-7.1, 13.82, 36.79], [0.82, 2.63, 36.5], [-4.9, 12.41, 36.47], [-7.04, 11.65, 36.3], [-9.12, 15.01, 35.94], [-8.72, 12.68, 35.1], [1.6, 4.26, 34.78], [-5.68, 10.86, 34.63], [-6.24, 13.28, 34.55], [-10.74, 13.84, 34.35], [-8.15, 14.47, 33.88], [-7.13, 11.73, 33.15], [-4.76, 12.4, 32.77], [-9.32, 13.13, 32.5], [-9.84, 15.47, 32.68], [-4.69, 10.2, 32.45], [-6.8, 13.55, 31.92], [-8.04, 8.01, 42.81], [-10.31, 11.54, 42.57], [-8.29, 16.68, 42.46], [-5.81, 8.72, 42.41], [-6.1, 15.25, 42.21], [-7.86, 10.02, 41.98], [-6.79, 7.23, 41.05], [-11.53, 12.31, 40.73], [-8.76, 8.47, 40.47], [-9.32, 10.88, 40.43], [-7.33, 16.03, 40.27], [-6.32, 9.07, 39.89], [3.42, 5.25, 39.03], [-8.0, 10.09, 38.72], [-6.0, 15.23, 38.57], [-10.68, 11.73, 38.52], [-7.93, 7.92, 38.22], [-0.21, 1.15, 37.87], [-7.58, 16.16, 37.14], [-9.17, 10.87, 36.8], [2.89, 5.58, 36.49], [-6.98, 9.46, 36.47], [-9.11, 8.7, 36.3], [-11.19, 12.06, 35.96], [-6.64, 15.64, 35.11], [-0.47, 1.31, 34.74], [-7.8, 7.91, 34.58], [-8.31, 10.33, 34.57], [-8.63, 16.84, 34.32], [-10.25, 11.54, 33.84], [-9.36, 8.89, 33.16], [-6.78, 9.45, 32.88], [-7.2, 15.98, 32.54], [-11.92, 12.5, 32.53], [-6.81, 7.28, 32.43], [-8.81, 10.77, 32.04], [1.28, 6.53, 42.81], [-1.0, 10.07, 42.57], [-3.12, 9.31, 42.46], [-0.64, 1.35, 42.41], [-0.92, 7.87, 42.21], [-2.69, 2.65, 41.98], [2.52, 5.76, 41.05], [-2.22, 10.84, 40.73], [0.55, 6.99, 40.47], [-0.0, 9.41, 40.43], [-2.15, 8.66, 40.27], [-1.15, 1.7, 39.89], [-3.82, 9.67, 39.03], [-2.82, 2.72, 38.72], [-0.83, 7.86, 38.57], [-1.36, 10.25, 38.52], [1.38, 6.44, 38.22], [-3.31, 11.47, 37.87], [-2.42, 8.79, 37.17], [0.12, 9.37, 36.8], [-4.35, 10.0, 36.5], [-1.8, 2.07, 36.45], [0.19, 7.21, 36.29], [-1.88, 10.56, 35.93], [-1.55, 8.22, 35.13], [-3.56, 11.61, 34.79], [1.54, 6.45, 34.55], [0.96, 8.8, 34.57], [-3.53, 9.41, 34.29], [-1.0, 9.98, 33.85], [-0.3, 7.38, 33.38], [-1.6, 2.14, 32.58], [-2.22, 8.56, 32.44], [-2.6, 11.0, 32.6], [2.57, 5.79, 32.46], [0.33, 8.99, 32.05], [-0.79, 3.58, 42.81], [-3.07, 7.12, 42.57], [-5.19, 6.36, 42.46], [1.43, 4.3, 42.41], [-2.99, 4.92, 42.21], [-0.62, 5.6, 41.98], [0.45, 2.81, 41.05], [-4.29, 7.89, 40.73], [-1.52, 4.04, 40.47], [-2.07, 6.46, 40.43], [-4.22, 5.71, 40.27], [0.92, 4.65, 39.89], [-5.89, 6.72, 39.03], [-0.75, 5.66, 38.72], [-2.9, 4.91, 38.57], [-3.43, 7.31, 38.52], [-0.69, 3.5, 38.22], [-5.38, 8.52, 37.87], [-4.49, 5.82, 37.15], [-1.95, 6.43, 36.81], [-6.43, 7.05, 36.49], [0.26, 5.02, 36.45], [-1.9, 4.26, 36.33], [-3.96, 7.62, 35.97], [-3.61, 5.25, 35.11], [-5.64, 8.65, 34.81], [-0.57, 3.5, 34.56], [-1.18, 5.82, 34.6], [-5.56, 6.48, 34.27], [-3.12, 7.05, 33.91], [-2.26, 4.4, 33.2], [0.4, 5.14, 32.73], [-4.17, 5.58, 32.4], [-4.7, 8.02, 32.5], [0.53, 2.93, 32.64], [-1.7, 6.16, 32.0]], "relaxed_positions_A": [[-8.28, 11.36, 8.24], [-10.35, 9.97, 7.59], [-6.21, 14.74, 9.77], [-8.28, 13.4, 9.83], [-8.28, 11.78, 11.93], [-10.35, 10.16, 11.89], [-6.21, 14.75, 13.97], [-8.28, 13.4, 13.97], [-8.28, 11.8, 16.04], [-10.35, 10.2, 16.04], [-6.21, 14.75, 18.11], [-8.28, 13.4, 18.11], [-8.28, 11.8, 20.18], [-10.35, 10.2, 20.18], [-6.21, 14.75, 22.25], [-8.28, 13.4, 22.25], [-8.28, 11.8, 24.32], [-10.35, 10.2, 24.32], [-6.21, 14.7, 26.32], [-8.3, 13.45, 26.31], [-8.28, 11.65, 28.12], [-10.45, 10.24, 28.27], [-6.09, 15.45, 30.58], [-8.38, 12.5, 30.6], [-4.14, 5.46, 8.24], [-2.07, 9.97, 7.59], [-2.07, 8.85, 9.77], [-4.14, 7.5, 9.83], [-4.14, 5.88, 11.93], [-2.07, 10.16, 11.89], [-2.07, 8.85, 13.97], [-4.14, 7.5, 13.97], [-4.14, 5.9, 16.04], [-2.07, 10.2, 16.04], [-2.07, 8.85, 18.11], [-4.14, 7.5, 18.11], [-4.14, 5.9, 20.18], [-2.07, 10.2, 20.18], [-2.07, 8.85, 22.25], [-4.14, 7.5, 22.25], [-4.14, 5.9, 24.32], [-2.07, 10.2, 24.32], [-1.99, 8.92, 26.44], [-4.1, 7.63, 26.32], [-4.05, 6.15, 28.43], [-1.99, 10.38, 28.46], [-1.34, 10.05, 30.81], [-3.4, 7.16, 30.85], [-4.14, 11.36, 8.24], [-6.21, 9.97, 7.59], [-6.21, 8.85, 9.77], [-4.14, 13.4, 9.83], [-4.14, 11.78, 11.93], [-6.21, 10.16, 11.89], [-6.21, 8.85, 13.97], [-4.14, 13.4, 13.97], [-4.14, 11.8, 16.04], [-6.21, 10.2, 16.04], [-6.21, 8.85, 18.11], [-4.14, 13.4, 18.11], [-4.14, 11.8, 20.18], [-6.21, 10.2, 20.18], [-6.21, 8.85, 22.25], [-4.14, 13.4, 22.25], [-4.14, 11.8, 24.32], [-6.21, 10.2, 24.32], [-6.29, 8.77, 26.36], [-4.2, 13.29, 26.46], [-4.3, 11.63, 28.55], [-6.32, 9.94, 28.5], [-7.44, 9.34, 30.68], [-4.85, 13.14, 30.6], [-8.28, 17.25, 8.24], [2.07, 4.08, 7.59], [-10.35, 14.74, 9.77], [0.0, 1.6, 9.83], [-8.28, 17.68, 11.93], [2.07, 4.27, 11.89], [2.07, 2.95, 13.97], [0.0, 1.6, 13.97], [0.0, 0.0, 16.04], [2.07, 4.3, 16.04], [2.07, 2.95, 18.11], [0.0, 1.6, 18.11], [0.0, 0.0, 20.18], [2.07, 4.3, 20.18], [2.07, 2.95, 22.25], [0.0, 1.6, 22.25], [0.0, 0.0, 24.32], [2.07, 4.3, 24.32], [2.02, 2.94, 26.38], [-0.03, 1.58, 26.42], [4.0, 5.88, 28.52], [2.09, 4.12, 28.52], [-10.3, 14.53, 30.61], [-0.26, 1.78, 30.5], [-0.0, 5.46, 8.24], [-2.07, 4.08, 7.59], [-2.07, 2.95, 9.77], [0.0, 7.5, 9.83], [0.0, 5.88, 11.93], [-2.07, 4.27, 11.89], [-2.07, 2.95, 13.97], [0.0, 7.5, 13.97], [0.0, 5.9, 16.04], [-2.07, 4.3, 16.04], [-2.07, 2.95, 18.11], [0.0, 7.5, 18.11], [0.0, 5.9, 20.18], [-2.07, 4.3, 20.18], [-2.07, 2.95, 22.25], [0.0, 7.5, 22.25], [0.0, 5.9, 24.32], [-2.07, 4.3, 24.32], [-2.05, 2.97, 26.39], [0.04, 7.51, 26.44], [0.12, 5.88, 28.5], [-2.06, 4.43, 28.38], [-1.99, 3.92, 30.77], [0.27, 6.89, 30.99], [-5.93, 10.94, 42.85], [-8.21, 14.48, 42.61], [-10.33, 13.72, 42.49], [-3.71, 11.65, 42.44], [-8.13, 12.28, 42.24], [-5.76, 12.96, 42.01], [-4.69, 10.17, 41.09], [-9.43, 15.25, 40.76], [-6.66, 11.4, 40.5], [-7.21, 13.82, 40.46], [-9.37, 13.06, 40.31], [-4.22, 12.0, 39.92], [1.39, 2.28, 39.07], [-5.89, 13.02, 38.75], [-8.04, 12.26, 38.6], [-8.58, 14.66, 38.56], [-5.83, 10.85, 38.25], [1.9, 4.08, 37.91], [-9.6, 13.2, 37.16], [-7.08, 13.81, 36.83], [0.85, 2.62, 36.52], [-4.87, 12.4, 36.5], [-7.03, 11.64, 36.32], [-9.1, 15.0, 35.96], [-8.71, 12.66, 35.11], [1.61, 4.27, 34.78], [-5.67, 10.86, 34.65], [-6.27, 13.26, 34.57], [-10.72, 13.85, 34.37], [-8.17, 14.44, 33.87], [-7.1, 11.71, 33.13], [-4.76, 12.4, 32.8], [-9.37, 13.13, 32.49], [-9.82, 15.48, 32.69], [-4.71, 10.21, 32.46], [-6.83, 13.55, 31.93], [-8.0, 7.99, 42.85], [-10.28, 11.53, 42.61], [-8.26, 16.67, 42.49], [-5.78, 8.7, 42.44], [-6.06, 15.23, 42.24], [-7.83, 10.01, 42.01], [-6.76, 7.22, 41.09], [-11.5, 12.3, 40.76], [-8.73, 8.45, 40.5], [-9.28, 10.87, 40.46], [-7.3, 16.01, 40.31], [-6.29, 9.05, 39.92], [3.46, 5.23, 39.07], [-7.96, 10.07, 38.75], [-5.97, 15.21, 38.6], [-10.65, 11.71, 38.56], [-7.9, 7.9, 38.25], [-0.17, 1.13, 37.91], [-7.55, 16.15, 37.17], [-9.15, 10.86, 36.83], [2.92, 5.57, 36.51], [-6.96, 9.44, 36.5], [-9.1, 8.69, 36.31], [-11.16, 12.06, 35.99], [-6.63, 15.62, 35.12], [-0.45, 1.31, 34.75], [-7.79, 7.91, 34.61], [-8.31, 10.32, 34.58], [-8.62, 16.84, 34.35], [-10.27, 11.54, 33.85], [-9.38, 8.88, 33.18], [-6.78, 9.42, 32.88], [-7.24, 15.98, 32.57], [-11.93, 12.53, 32.55], [-6.79, 7.25, 32.44], [-8.8, 10.74, 32.09], [1.31, 6.52, 42.85], [-0.96, 10.05, 42.61], [-3.09, 9.29, 42.49], [-0.6, 1.33, 42.44], [-0.89, 7.86, 42.24], [-2.66, 2.63, 42.01], [2.55, 5.74, 41.09], [-2.19, 10.82, 40.76], [0.58, 6.98, 40.5], [0.03, 9.39, 40.46], [-2.12, 8.64, 40.31], [-1.11, 1.68, 39.92], [-3.79, 9.65, 39.07], [-2.79, 2.7, 38.75], [-0.79, 7.84, 38.6], [-1.33, 10.24, 38.56], [1.42, 6.43, 38.25], [-3.28, 11.45, 37.91], [-2.38, 8.78, 37.19], [0.15, 9.36, 36.84], [-4.31, 9.99, 36.52], [-1.77, 2.07, 36.49], [0.21, 7.2, 36.31], [-1.86, 10.56, 35.95], [-1.54, 8.21, 35.15], [-3.55, 11.61, 34.78], [1.57, 6.46, 34.57], [0.95, 8.78, 34.59], [-3.51, 9.4, 34.3], [-1.01, 9.97, 33.85], [-0.28, 7.36, 33.38], [-1.6, 2.13, 32.62], [-2.21, 8.53, 32.44], [-2.61, 10.99, 32.61], [2.57, 5.8, 32.48], [0.32, 8.99, 32.06], [-0.76, 3.57, 42.85], [-3.03, 7.1, 42.61], [-5.16, 6.34, 42.49], [1.47, 4.28, 42.44], [-2.96, 4.91, 42.24], [-0.59, 5.58, 42.01], [0.48, 2.8, 41.09], [-4.26, 7.88, 40.76], [-1.49, 4.03, 40.5], [-2.04, 6.45, 40.46], [-4.19, 5.69, 40.31], [0.96, 4.63, 39.92], [-5.86, 6.71, 39.07], [-0.72, 5.65, 38.75], [-2.86, 4.89, 38.6], [-3.4, 7.29, 38.56], [-0.65, 3.48, 38.25], [-5.35, 8.51, 37.91], [-4.45, 5.81, 37.18], [-1.92, 6.43, 36.85], [-6.39, 7.04, 36.5], [0.28, 5.02, 36.5], [-1.88, 4.25, 36.35], [-3.93, 7.61, 36.0], [-3.61, 5.24, 35.14], [-5.63, 8.65, 34.84], [-0.54, 3.51, 34.61], [-1.19, 5.81, 34.62], [-5.54, 6.47, 34.28], [-3.11, 7.03, 33.91], [-2.26, 4.38, 33.21], [0.41, 5.15, 32.75], [-4.19, 5.57, 32.39], [-4.69, 8.02, 32.55], [0.52, 2.95, 32.66], [-1.72, 6.14, 32.02]], "largest_force_eV_per_A": 0.013}, "notes_on_the_results": {"warnings": ["The joined cell has rearranged, moving an atom of Al in AlInAs₂ by 1.4 Å, and another search could end elsewhere.", "The crystals have begun to react or mix, and the values include that. These atoms have lost at least half of their shortest bonds to their own crystal, and are bonded to the other: 1 Al of AlInAs₂ (from As to Co) and 2 As of AlInAs₂ (from Al to Co).", "Co₂Si relaxed to a volume 6% under that of the measured structure from which it started."]}, "run_times": ["structure search with the learned potential PET-MAD and D3 (264 atoms): 1,518 s on 16 vCPUs (AMD EPYC).", "r²SCAN+rVV10 potentials and edges of a bulk crystal in our DFT code (4 atoms): 4 s on 16 vCPUs (AMD EPYC).", "HSE06 band edges of a bulk crystal in our DFT code (4 atoms): 7 s on 16 vCPUs (AMD EPYC).", "r²SCAN+rVV10 relaxation of a slab in our DFT code, 7 runs (120 to 264 atoms): 100 to 1,433 s each on 16 vCPUs (AMD EPYC, Intel Xeon).", "r²SCAN+rVV10 single point of a slab in our DFT code, 3 runs (264 atoms): 514 to 877 s each on 60 vCPUs (AMD EPYC, Intel Xeon).", "r²SCAN+rVV10 single point of a slab in our DFT code, 4 runs (120 to 144 atoms): 183 to 242 s each on 16 vCPUs (AMD EPYC)."]}